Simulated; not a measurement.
{"formula": "IrSbSe4", "space_group": "C2/m", "property": "Seebeck coefficient against doping and temperature", "of": {"carriers": "electrons"}, "method": {"name": "Boltzmann equation at a constant relaxation time, on r²SCAN's bands with spin–orbit coupling and without rVV10", "program": "The DFT code and BoltzTraP2 26.3.1", "known_error": "In our tests on 18 doped crystals with gaps under 1 eV in r²SCAN, it missed 76 measured coefficients by 24 μV/K in the median, and nine in ten by under 100."}, "notes": ["Each mass is that of one parabolic band with as many electrons and the same conductivity or Seebeck coefficient. Those are of the electrons alone, and count the undoped crystal's own among them.", "The values without an axis are for grains of all orientations side by side. In so low a symmetry the axes are the conductivity's principal ones, which are found anew at each doping and temperature.", "While one sign of carrier conducts, the coefficient depends on how the relaxation time changes with energy, and not on its length. The second set of values has scattering in proportion to the density of states, which in doped crystals missed measurements by more, nearly always falling short, and sometimes had the wrong sign.", "The highest power factor is sought among the dopings of 10¹⁷ to 10²¹ per cm³ that give the coefficient the carriers' own sign, and leave the Fermi level within 0.5 eV of the gap.", "Doping only moves the Fermi level in the static crystal's bands, which is crude at 10²¹ per cm³. Phonon drag and polarons are left out, and whether the crystal can be so doped or so heated isn't calculated.", "The remaining notes are on the crystal's structure and ground state.", "Without spin–orbit coupling, a narrow gap in r²SCAN+rVV10 of a compound of Sb, Te, Hg or Tl can be too wide as well as too narrow."], "caution": "Some of these results are doubtful; see the notes after them.", "structure": {"cell": {"a": 13.192, "b": 3.764, "c": 6.516, "beta": 117.69}, "sites": [["Ir", "2a", 0, 0, 0], ["Sb", "2d", 0, 0.5, 0.5], ["Se", "4i", 0.1271, 0, 0.8128], ["Se", "4i", 0.3846, 0, 0.742]], "relaxed_in": "r²SCAN+rVV10", "starting_structure": "a calculated one from the Alexandria database"}, "values": {"net_doping_per_cm3": [1e+18, 1e+19, 1e+20, 1e+21], "seebeck_coefficient_microvolt_per_K": {"300 K": [-565, -373, -213, -88], "600 K": [-507, -507, -316, -143], "900 K": [26, -253, -358, -175]}, "seebeck_coefficient_with_scattering_by_density_of_states_microvolt_per_K": {"300 K": [-394, -203, -61, -37], "600 K": [-293, -361, -183, -76], "900 K": [175, -50, -254, -119]}, "seebeck_coefficient_by_axis_microvolt_per_K": {"best conducting": {"300 K": [-542, -351, -224, -86], "600 K": [-478, -510, -318, -138], "900 K": [104, -221, -354, -168]}, "second": {"300 K": [-584, -392, -197, -90], "600 K": [-610, -506, -317, -154], "900 K": [-55, -324, -371, -192]}, "third": {"300 K": [-580, -387, -220, -88], "600 K": [-393, -500, -312, -130], "900 K": [-19, -193, -339, -156]}}, "conductivity_over_relaxation_time_1e18_per_ohm_m_s": {"300 K": [0.04, 0.39, 3.4, 25], "600 K": [0.034, 0.26, 2.6, 21], "900 K": [0.33, 0.37, 2.1, 19]}, "conductivity_over_relaxation_time_by_axis_1e18_per_ohm_m_s": {"best conducting": {"300 K": [0.052, 0.5, 4.1, 32], "600 K": [0.042, 0.33, 3.2, 27], "900 K": [0.45, 0.47, 2.6, 23]}, "second": {"300 K": [0.045, 0.44, 4.0, 26], "600 K": [0.036, 0.31, 3.0, 25], "900 K": [0.32, 0.41, 2.5, 23]}, "third": {"300 K": [0.022, 0.22, 1.9, 15], "600 K": [0.022, 0.16, 1.5, 12], "900 K": [0.21, 0.24, 1.2, 10]}}, "undoped_seebeck_coefficient_microvolt_per_K": {"300 K": 118, "600 K": 96, "900 K": 63}, "undoped_seebeck_coefficient_with_scattering_by_density_of_states_microvolt_per_K": {"300 K": -16, "600 K": 267, "900 K": 197}, "undoped_seebeck_coefficient_by_axis_microvolt_per_K": {"best conducting": {"300 K": 723, "600 K": 307, "900 K": 139}, "second": {"300 K": -887, "600 K": -211, "900 K": -14}, "third": {"300 K": -398, "600 K": -87, "900 K": 8}}, "undoped_conductivity_over_relaxation_time_1e18_per_ohm_m_s": {"300 K": 1.7e-05, "600 K": 0.023, "900 K": 0.33}, "undoped_conductivity_over_relaxation_time_by_axis_1e18_per_ohm_m_s": {"best conducting": {"300 K": 2.8e-05, "600 K": 0.037, "900 K": 0.46}, "second": {"300 K": 1.1e-05, "600 K": 0.017, "900 K": 0.32}, "third": {"300 K": 1.1e-05, "600 K": 0.015, "900 K": 0.21}}, "undoped_carriers_of_each_sign_per_cm3": {"300 K": 180000000000000.0, "600 K": 3.5e+17, "900 K": 6.5e+18}, "fermi_level_above_the_conduction_band_bottom_eV": {"300 K": [-0.08, -0.02, 0.05, 0.15], "600 K": [-0.26, -0.15, -0.03, 0.12], "900 K": [-0.33, -0.28, -0.12, 0.09]}, "conductivity_mass_in_electron_masses": {"300 K": [0.71, 0.73, 0.84, 1.1], "600 K": [1.1, 1.1, 1.1, 1.3], "900 K": [1.3, 1.3, 1.3, 1.5]}, "seebeck_mass_in_electron_masses": {"300 K": [1.7, 1.8, 2.3, 3.1], "600 K": [2.6, 2.6, 2.7, 2.8], "900 K": [2.6, 2.6, 2.6, 2.6]}, "highest_power_factor_over_relaxation_time_1e10_W_per_m_K2_s": {"300 K": 21, "600 K": 44, "900 K": 58}, "doping_at_that_power_factor_per_cm3": {"300 K": 5e+20, "600 K": 8e+20, "900 K": 1e+21}, "seebeck_coefficient_at_that_power_factor_microvolt_per_K": {"300 K": -123, "600 K": -162, "900 K": -178}, "gap_of_these_bands_eV": 0.62}, "ground_state": {"method": "r²SCAN+rVV10", "program": "dft", "energy_above_hull_meV_per_atom": 0, "magnetic_order": "none"}, "notes_on_the_results": {"notes": ["The undoped crystal's own electrons and holes change the coefficient by 10 μV/K or more up to 10¹⁸ per cm³ at 600 K and up to 10¹⁹ at 900 K, and the second set's often at heavier doping and lower temperature too. Those values, of which some even have their sign reversed, hang on the gap, and on giving electrons and holes the same relaxation time. r²SCAN usually makes a gap too narrow. HSE06 gives these bands a gap of 0.95 eV.", "The bands have a gap of 0.62 eV, against a gap of 0.65 eV without spin–orbit coupling.", "Within 0.3 eV of their bottom, the conduction bands have minima at the zone-boundary point k = (1, 0, −0.5) (one valley), at a point near k = (1, 0.43, 0) (2 valleys, 0.03 eV higher) and at Γ (one valley, 0.26 eV higher). Here k is in the reciprocal axes of the conventional cell. Valleys with a barrier of under 15 meV between them count as one. Where two bands cross, the interpolation can make the crossing look like a valley.", "The sums count the calculated bands' states within 1.2 eV of the band edges, with BoltzTraP2's limit on the Fermi function's argument (fd._FD_XMAX) set to 60. For the second set, our script finds the mean squared velocity at each energy in bins of 0.005 meV, on up to eight randomly shifted k-meshes.", "BoltzTraP2 interpolated the bands from 520 k-points that symmetry leaves distinct, and misses further points near the edges by about 1 meV. As a check, the sums were repeated with those further points in the interpolation, with other random shifts. That changes the given tables of Seebeck coefficients and conductivities by 1% or less, with a coefficient's size taken as at least 86 μV/K and at most 500.", "The undoped values hang on the gap, and the coefficient above all on the assumption that electrons and holes have the same relaxation time. At 300 K the two sets disagree even in its sign, so the bands alone don't settle it. At 300 K they hold only for a perfect crystal, since a real one's defects can outnumber so few carriers."]}, "run_times": {"this_property": ["r²SCAN single point, 2 runs (6 atoms): 7 s (60 k-points) and 9 s (288 k-points) on 4 vCPUs (AMD EPYC).", "r²SCAN single point with band energies, 2 runs (6 atoms, 160 k-points): 8 s (bands at 11 k-points) and 19 s (bands at 214 k-points) on 4 vCPUs (AMD EPYC).", "r²SCAN+SOC single point with band energies, 3 runs (6 atoms, 135 k-points): from 11 s (bands at 85 k-points) to 29 s (bands at 302 k-points) on 16 vCPUs (Intel Xeon), summing to 62 s.", "BoltzTraP2, band interpolation and Boltzmann transport, 2 runs (6 atoms, 6 bands): 18 s (520 irreducible k-points) and 18 s (560 irreducible k-points) on 4 vCPUs (Intel Xeon).", "BoltzTraP2, band interpolation and search for valleys (6 atoms, 6 bands, 520 irreducible k-points): 5 s on 4 vCPUs (Intel Xeon).", "Together these used 22 vCPU-minutes."]}}